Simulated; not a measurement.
{"series": "Wet etching by HF, with 3 further water molecules: M(OH)–H with two M′H₃ groups", "what_changes": "the elements M and M′", "about": "These values are gathered from the members' own records, and the series may have further members that aren't given here. A pair of members is compared in the methods that have both. The methods disagree on it if two put it in opposite orders, each by more than any stated margin, and it's otherwise too close to tell if one is within that margin. Signs are counted likewise. A percentage is null where the mean size is within the margin. Agreement between methods doesn't show that they're right.", "quantities": [{"quantity": "the free-energy barrier at 25 °C, in kJ/mol, as the largest rise from the separate reactants, their complex or an intermediate", "methods_and_checks": ["Each cluster is a free molecule, whose name gives the bond that breaks after a dash, or as atoms 1 and 2 of its SMILES, and one step's rate isn't a film's etch rate. The functionals' values are def2-TZVPD single points by PySCF 2.15.1, in SMD water unless another continuum is named, on B3LYP-D4's structures, which a learned potential proposed, and with B3LYP-D4's vibrations. Any CCSD(T) is Psi4 1.11's DLPNO, with MP2's correction to the basis limit and ωB97M-V's solvation. The separate reactants are the cluster alone, and the etchant with its waters, each at 1 mol/L but for water, which is pure. Every method's barrier is along the path whose top is the lowest found by ωB97M-V, though it may start from a minimum beside that path, and every method's highest free energy is on that same path, which needn't be the lowest by the other methods. These calculations missed their check against measurements. ωB97M-V's barriers are 13 kJ/mol (17%) off on average for molecules in water, and order 49 of 53 clearly different pairs rightly, but its differences are about as far off as the measured ones are large. Against films' etch rates it's 27 kJ/mol (30%) off for Si, Ge and their compounds, and 44 (54%) too low for metals' oxides. It orders only 24 of 35 clear pairs of films rightly, and wrongly makes nitride faster than silica in dilute HF, and Ge slower than Si in H₂O₂."], "members": [{"member": "Si(SiH₃)₂(OH)–H", "note": "Associative.", "ωB97M-V": 65.5, "PBE0-D3(BJ)": 62.6, "r²SCAN-D4": 55.8, "LC-ωPBE-D3(BJ)": 68.5, "CCSD(T)": 76.3, "ωB97M-V in C-PCM": 70.5}, {"member": "Si(GeH₃)₂(OH)–H", "note": "Associative.", "ωB97M-V": 69.7, "PBE0-D3(BJ)": 63.3, "r²SCAN-D4": 51.4, "LC-ωPBE-D3(BJ)": 72.2, "ωB97M-V in C-PCM": 74.6}, {"member": "Ge(SiH₃)₂(OH)–H", "note": "Associative.", "ωB97M-V": 125.9, "PBE0-D3(BJ)": 117.6, "r²SCAN-D4": 104.7, "LC-ωPBE-D3(BJ)": 128.4, "ωB97M-V in C-PCM": 133.0}, {"member": "Ge(GeH₃)₂(OH)–H", "note": "Direct.", "ωB97M-V": 125.9, "PBE0-D3(BJ)": 117.2, "r²SCAN-D4": 102.8, "LC-ωPBE-D3(BJ)": 130.6, "ωB97M-V in C-PCM": 129.0}], "agreement": {"margin": 4.0, "all methods": {"on_each_member's_sign": {"agree": 4, "disagree": 0}, "on_each_pair's_order": {"agree": 4, "disagree": 1, "too_close_to_tell": 1}}, "PBE0-D3(BJ) against ωB97M-V": {"on_each_member's_sign": {"agree": 4, "disagree": 0}, "on_each_pair's_order": {"agree": 4, "disagree": 0, "too_close_to_tell": 2}, "mean_difference": -6.58, "mean_absolute_difference_as_percent_of_the_mean_size": 6.8, "mean_absolute_difference_in_changes_between_members_as_percent_of_their_mean_size": 8.1}, "r²SCAN-D4 against ωB97M-V": {"on_each_member's_sign": {"agree": 4, "disagree": 0}, "on_each_pair's_order": {"agree": 4, "disagree": 1, "too_close_to_tell": 1}, "mean_difference": -18.1, "mean_absolute_difference_as_percent_of_the_mean_size": 18.7, "mean_absolute_difference_in_changes_between_members_as_percent_of_their_mean_size": 18.2}, "LC-ωPBE-D3(BJ) against ωB97M-V": {"on_each_member's_sign": {"agree": 4, "disagree": 0}, "on_each_pair's_order": {"agree": 4, "disagree": 0, "too_close_to_tell": 2}, "mean_difference": 3.17, "mean_absolute_difference_as_percent_of_the_mean_size": 3.3, "mean_absolute_difference_in_changes_between_members_as_percent_of_their_mean_size": 3.0}, "ωB97M-V in C-PCM against ωB97M-V": {"on_each_member's_sign": {"agree": 4, "disagree": 0}, "on_each_pair's_order": {"agree": 5, "disagree": 0, "too_close_to_tell": 1}, "mean_difference": 5.02, "mean_absolute_difference_as_percent_of_the_mean_size": 5.2, "mean_absolute_difference_in_changes_between_members_as_percent_of_their_mean_size": 5.1}}}, {"quantity": "the path's highest free energy above the separate reactants at 25 °C, in kJ/mol", "methods_and_checks": ["Each cluster is a free molecule, whose name gives the bond that breaks after a dash, or as atoms 1 and 2 of its SMILES, and one step's rate isn't a film's etch rate. The functionals' values are def2-TZVPD single points by PySCF 2.15.1, in SMD water unless another continuum is named, on B3LYP-D4's structures, which a learned potential proposed, and with B3LYP-D4's vibrations. Any CCSD(T) is Psi4 1.11's DLPNO, with MP2's correction to the basis limit and ωB97M-V's solvation. The separate reactants are the cluster alone, and the etchant with its waters, each at 1 mol/L but for water, which is pure. Every method's barrier is along the path whose top is the lowest found by ωB97M-V, though it may start from a minimum beside that path, and every method's highest free energy is on that same path, which needn't be the lowest by the other methods. These calculations missed their check against measurements. ωB97M-V's barriers are 13 kJ/mol (17%) off on average for molecules in water, and order 49 of 53 clearly different pairs rightly, but its differences are about as far off as the measured ones are large. Against films' etch rates it's 27 kJ/mol (30%) off for Si, Ge and their compounds, and 44 (54%) too low for metals' oxides. It orders only 24 of 35 clear pairs of films rightly, and wrongly makes nitride faster than silica in dilute HF, and Ge slower than Si in H₂O₂."], "members": [{"member": "Si(SiH₃)₂(OH)–H", "ωB97M-V": 65.5, "PBE0-D3(BJ)": 62.6, "r²SCAN-D4": 55.8, "LC-ωPBE-D3(BJ)": 68.5, "CCSD(T)": 76.3, "ωB97M-V in C-PCM": 70.5}, {"member": "Si(GeH₃)₂(OH)–H", "ωB97M-V": 69.7, "PBE0-D3(BJ)": 63.3, "r²SCAN-D4": 51.4, "LC-ωPBE-D3(BJ)": 72.2, "ωB97M-V in C-PCM": 74.6}, {"member": "Ge(SiH₃)₂(OH)–H", "ωB97M-V": 125.9, "PBE0-D3(BJ)": 117.6, "r²SCAN-D4": 104.7, "LC-ωPBE-D3(BJ)": 128.4, "ωB97M-V in C-PCM": 133.0}, {"member": "Ge(GeH₃)₂(OH)–H", "ωB97M-V": 125.9, "PBE0-D3(BJ)": 117.2, "r²SCAN-D4": 102.8, "LC-ωPBE-D3(BJ)": 130.6, "ωB97M-V in C-PCM": 129.0}], "agreement": {"margin": 4.0, "all methods": {"on_each_member's_sign": {"agree": 4, "disagree": 0}, "on_each_pair's_order": {"agree": 4, "disagree": 1, "too_close_to_tell": 1}}, "PBE0-D3(BJ) against ωB97M-V": {"on_each_member's_sign": {"agree": 4, "disagree": 0}, "on_each_pair's_order": {"agree": 4, "disagree": 0, "too_close_to_tell": 2}, "mean_difference": -6.58, "mean_absolute_difference_as_percent_of_the_mean_size": 6.8, "mean_absolute_difference_in_changes_between_members_as_percent_of_their_mean_size": 8.1}, "r²SCAN-D4 against ωB97M-V": {"on_each_member's_sign": {"agree": 4, "disagree": 0}, "on_each_pair's_order": {"agree": 4, "disagree": 1, "too_close_to_tell": 1}, "mean_difference": -18.1, "mean_absolute_difference_as_percent_of_the_mean_size": 18.7, "mean_absolute_difference_in_changes_between_members_as_percent_of_their_mean_size": 18.2}, "LC-ωPBE-D3(BJ) against ωB97M-V": {"on_each_member's_sign": {"agree": 4, "disagree": 0}, "on_each_pair's_order": {"agree": 4, "disagree": 0, "too_close_to_tell": 2}, "mean_difference": 3.17, "mean_absolute_difference_as_percent_of_the_mean_size": 3.3, "mean_absolute_difference_in_changes_between_members_as_percent_of_their_mean_size": 3.0}, "ωB97M-V in C-PCM against ωB97M-V": {"on_each_member's_sign": {"agree": 4, "disagree": 0}, "on_each_pair's_order": {"agree": 5, "disagree": 0, "too_close_to_tell": 1}, "mean_difference": 5.02, "mean_absolute_difference_as_percent_of_the_mean_size": 5.2, "mean_absolute_difference_in_changes_between_members_as_percent_of_their_mean_size": 5.1}}}, {"quantity": "the free energy of the whole reaction with the neutral reagent, between separate molecules with no explicit water at 25 °C, in kJ/mol", "methods_and_checks": ["Each cluster is a free molecule, whose name gives the bond that breaks after a dash, or as atoms 1 and 2 of its SMILES, and one step's rate isn't a film's etch rate. The functionals' values are def2-TZVPD single points by PySCF 2.15.1, in SMD water unless another continuum is named, on B3LYP-D4's structures, which a learned potential proposed, and with B3LYP-D4's vibrations. Any CCSD(T) is Psi4 1.11's DLPNO, with MP2's correction to the basis limit and ωB97M-V's solvation. The separate reactants are the cluster alone, and the etchant with its waters, each at 1 mol/L but for water, which is pure.", "Against eight measured equilibria, ωB97M-V's net reactions are 28 kJ/mol (109%) too favourable for the four in which HF replaces a borate's OH, and 6 (47%) off on average for the rest.", "Against the NBS tables (Wagman et al., J. Phys. Chem. Ref. Data 11, Suppl. 2, 1982), ωB97M-V in SMD hydrates a lone HF 14 kJ/mol (43%) too weakly, and a water 4 kJ/mol (16%) too strongly, which by itself makes the side with HF too high."], "members": [{"member": "Si(SiH₃)₂(OH)–H", "ωB97M-V": -107.1, "PBE0-D3(BJ)": -96.2, "r²SCAN-D4": -111.8, "LC-ωPBE-D3(BJ)": -101.3, "CCSD(T)": -104.6, "ωB97M-V in C-PCM": -111.8}, {"member": "Si(GeH₃)₂(OH)–H", "ωB97M-V": -109.9, "PBE0-D3(BJ)": -98.8, "r²SCAN-D4": -114.3, "LC-ωPBE-D3(BJ)": -104.0, "CCSD(T)": -106.7, "ωB97M-V in C-PCM": -113.0}, {"member": "Ge(SiH₃)₂(OH)–H", "ωB97M-V": -47.1, "PBE0-D3(BJ)": -37.5, "r²SCAN-D4": -52.6, "LC-ωPBE-D3(BJ)": -41.3, "CCSD(T)": -39.5, "ωB97M-V in C-PCM": -50.8}, {"member": "Ge(GeH₃)₂(OH)–H", "ωB97M-V": -52.0, "PBE0-D3(BJ)": -42.6, "r²SCAN-D4": -57.4, "LC-ωPBE-D3(BJ)": -46.2, "CCSD(T)": -43.9, "ωB97M-V in C-PCM": -50.6}], "agreement": {"margin": 4.0, "all methods": {"on_each_member's_sign": {"agree": 4, "disagree": 0}, "on_each_pair's_order": {"agree": 4, "disagree": 0, "too_close_to_tell": 2}}, "PBE0-D3(BJ) against ωB97M-V": {"on_each_member's_sign": {"agree": 4, "disagree": 0}, "on_each_pair's_order": {"agree": 5, "disagree": 0, "too_close_to_tell": 1}, "mean_difference": 10.2, "mean_absolute_difference_as_percent_of_the_mean_size": 13.0, "mean_absolute_difference_in_changes_between_members_as_percent_of_their_mean_size": 2.6}, "r²SCAN-D4 against ωB97M-V": {"on_each_member's_sign": {"agree": 4, "disagree": 0}, "on_each_pair's_order": {"agree": 5, "disagree": 0, "too_close_to_tell": 1}, "mean_difference": -5.0, "mean_absolute_difference_as_percent_of_the_mean_size": 6.3, "mean_absolute_difference_in_changes_between_members_as_percent_of_their_mean_size": 1.6}, "LC-ωPBE-D3(BJ) against ωB97M-V": {"on_each_member's_sign": {"agree": 4, "disagree": 0}, "on_each_pair's_order": {"agree": 5, "disagree": 0, "too_close_to_tell": 1}, "mean_difference": 5.83, "mean_absolute_difference_as_percent_of_the_mean_size": 7.4, "mean_absolute_difference_in_changes_between_members_as_percent_of_their_mean_size": 0.1}, "CCSD(T) against ωB97M-V": {"on_each_member's_sign": {"agree": 4, "disagree": 0}, "on_each_pair's_order": {"agree": 5, "disagree": 0, "too_close_to_tell": 1}, "mean_difference": 5.35, "mean_absolute_difference_as_percent_of_the_mean_size": 6.8, "mean_absolute_difference_in_changes_between_members_as_percent_of_their_mean_size": 8.7}, "ωB97M-V in C-PCM against ωB97M-V": {"on_each_member's_sign": {"agree": 4, "disagree": 0}, "on_each_pair's_order": {"agree": 4, "disagree": 0, "too_close_to_tell": 2}, "mean_difference": -2.52, "mean_absolute_difference_as_percent_of_the_mean_size": 4.1, "mean_absolute_difference_in_changes_between_members_as_percent_of_their_mean_size": 7.8}}}]}